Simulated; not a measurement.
{"compound": "Y(bipy)(C6H9O2)3", "formula": "C28H35N2O6Y", "g_per_mol": 584.5, "ligands_with_charges_guessed_from_their_bond_lengths": {"bipy": "c1ccnc(c1)-c1ccccn1, bound by 2 N in the start", "C6H9O2": "CCC(=O)C=C(C)[O-], bound by 2 O in the start"}, "crystal": "This packing is hypothetical. The start is the measured structure of Er(bipy)(C6H9O2)3 (at 293 K, Silva et al., 2014, doi:10.1039/c4dt00168k; COD 7029660), with its Er replaced by Y. A real crystal of the compound, if there is one, may pack or join in another way, which would probably make it less volatile. As it's used here, it's in P2_1/c and is made of molecules, with 4 C28H35N2O6Y in a primitive cell.", "method": "Plane-wave PAW DFT in VASP 6.6.1, at 520 eV, without spin–orbit coupling. rev-vdW-DF2 relaxed the crystal, with its cell and in its starting symmetry unless a mode at Γ proved clearly unstable, and the free molecule. r²SCAN-D4, r²SCAN+rVV10 and, in all but the dearest crystals, PBE0-D4 are single points on those structures. The compound is taken to stay this crystal and to evaporate whole: melting, other crystal forms, the loss of a ligand and decomposition weren't calculated, so a value doesn't show that it can be sublimed. Each molecule is in a cube that keeps it over 9 Å from its images, with a dipole correction. The crystal's k-mesh is 2×2×1 for its energies, in a primitive cell of 9.2×12.8×23.0 Å, and repeats over at least 10.5 Å for its relaxation. PBE0's exact exchange is cut off at 7 Å in both phases. No larger or smaller molecule was tried in the vapour. Its vibrations weren't calculated, so it has no vapour pressure, and the crystal's stability is untested.", "known_errors": ["In a check against measurements, rev-vdW-DF2 met our marks for enthalpies and temperatures, but missed our mark for changes between like compounds. They're mostly halides, carbonyls, cyclopentadienyls and β-diketonates, with no amide or alkoxide. Some vibrations, single points and gases' shapes were redone after its first scores.", "On 69 measured crystals the enthalpy's mean error was 13% in rev-vdW-DF2, 13% in r²SCAN-D4, 19% in r²SCAN+rVV10 and 11% in PBE0-D4, with biases of +8%, +3%, +17% and +3%. Part of that is the measurements', as two of one compound differ by 13% on average, in the 39 that have several. In rev-vdW-DF2 the change between 92 like pairs was off by 14 kJ/mol (81% of its mean size), with the right sign in 40 of the 53 changes of 10 kJ/mol or more.", "On 29, the kelvins at which a measured pressure is reached were off by 8%, 12%, 8% and 12%, in that order of methods, and the pressures by a mean 1.0, 1.6, 1.0 and 1.7 powers of ten. For the 16 metal-organics, hypothetical packings included, log10 of the calculated pressure over the measured one averaged +1.2, +1.9, +0.1 and +2.4, and 9 M(acac)3's entropies of sublimation were 12 to 20% too high, which r²SCAN+rVV10's high enthalpies offset.", "Hypothetical packings were off by 24% in 25 enthalpies and 15% in 6 temperatures, in rev-vdW-DF2. The worst temperature, ZrBr4's, was off by -44%.", "A second DFT program, our DFT code, repeated 44 early crystals' static energies on the same structures. It differed by a mean 1.5% in r²SCAN+rVV10, but was always lower in rev-vdW-DF2: by 4 to 7% for compounds with carbon, and by up to 18% for halides.", "In small crystals, 680 eV (six tested) or finer grids (five) moved the static energies by 0.6% at most. Another 3 Å on the least vacuum and the mesh's least repeat (eleven) moved them by up to 0.3%, or 2% in SbI3. A larger cell for the vibrations moved six crystals' entropies by up to 1.6%, and their lowest optical modes by up to 7%, but in 39 whose first cell had forces of over 0.04 eV/Å it moved the entropy by up to 6%, and in 17 of those a low mode by 10 to 58%. ", "For a random 30 early molecules of over 35 atoms, a longer search of the gas's shapes, from another seed, gained at most 0.6 kJ/mol (0.3% of the static energy). "], "spin": {"net_unpaired_electrons": "0", "about": "The lowest that was found in r²SCAN, for the molecule in its starting shape. It's held in both phases, with the crystal's molecules parallel.", "others_in_kJ_per_mol_above_it": {"2": 283}}, "sublimation": [{"change": "Y(bipy)(C6H9O2)3, crystal → Y(bipy)(C6H9O2)3, gas", "static_energy_kJ_per_mol": {"rev-vdW-DF2": 213.5, "r²SCAN-D4": 199.9, "r²SCAN+rVV10": 225.2, "PBE0-D4": 193.2, "range": "32.0 kJ/mol, 15% of their mean size"}, "enthalpy_at_298_K_kJ_per_mol_guessed_as_2RT_less": {"rev-vdW-DF2": 208.5, "r²SCAN-D4": 195.0, "r²SCAN+rVV10": 220.3, "PBE0-D4": 188.2, "range": "32.1 kJ/mol, 16% of their mean size"}}], "parts_of_the_first_static_energy_kJ_per_mol": {"parting_the_rigid_molecules_in_rev-vdW-DF2": 230.0, "their_relaxing_in_the_gas_in_rev-vdW-DF2": -16.5, "the_D4_term_of_r²SCAN-D4": 116.0, "the_D4_term_of_PBE0-D4": 192.7}, "in_rev-vdW-DF2": {"mean_bonds_Å": {"relaxed_crystal": {"Y–O": 2.325, "Y–N": 2.568}, "gas": {"Y–O": 2.312, "Y–N": 2.581}}, "crystal": {"density_g_per_cm3": 1.428, "short_contacts_between_molecules_Å": {"O···H": 2.27, "C···H": 2.61, "H···H": 2.1}, "space_group": "P2_1/c", "hall_symbol": "-P 2ybc", "cell_Å_and_degrees": [9.227, 22.972, 15.571, 90.0, 124.565, 90.0], "fractional_sites": "Y 0.2856 0.8510 0.1644; O 0.4695 0.7869 0.1527; O 0.3046 0.8637 0.3193; O 0.2980 0.8977 0.0377; O 0.2435 0.7601 0.2126; O 0.5634 0.8882 0.2823; O 0.2131 0.9486 0.1661; N 0.0737 0.7970 0.9896; N 0.9626 0.8494 0.0979; C 0.8800 0.7101 0.8423; C 0.6115 0.8462 0.0321; C 0.0433 0.7270 0.8648; C 0.7351 0.8785 0.1197; C 0.8121 0.7387 0.8910; C 0.6663 0.8151 0.9788; C 0.4021 0.6918 0.1806; C 0.5547 0.9246 0.4230; C 0.2573 0.9990 0.0495; C 0.1352 0.7703 0.9398; C 0.9083 0.8795 0.1487; C 0.9108 0.7829 0.9631; C 0.8442 0.8165 0.0149; C 0.4873 0.7315 0.1543; C 0.3963 0.8981 0.3964; C 0.2859 0.9505 0.0065; C 0.2836 0.7077 0.2064; C 0.6291 0.9185 0.3657; C 0.2224 0.9958 0.1267; C 0.6031 0.7078 0.1225; C 0.3244 0.9117 0.4606; C 0.3013 0.9592 0.9160; C 0.0045 0.6516 0.1225; C 0.7478 0.0058 0.3296; C 0.1826 0.0460 0.2579; C 0.1891 0.6600 0.2230; C 0.7948 0.9522 0.3999; C 0.1905 0.0528 0.1634; H 0.8019 0.6757 0.7862; H 0.4748 0.8460 0.0078; H 0.1012 0.7071 0.8270; H 0.6960 0.9020 0.1646; H 0.6841 0.7257 0.8732; H 0.5718 0.7899 0.9095; H 0.4277 0.6454 0.1798; H 0.6245 0.9518 0.4928; H 0.2529 0.0419 0.0180; H 0.2656 0.7842 0.9624; H 0.0102 0.9049 0.2153; H 0.5325 0.7110 0.0368; H 0.6378 0.6619 0.1445; H 0.7235 0.7340 0.1571; H 0.2055 0.9390 0.4131; H 0.2831 0.8714 0.4793; H 0.4190 0.9354 0.5329; H 0.4338 0.9470 0.9378; H 0.2753 0.0044 0.8883; H 0.2070 0.9303 0.8518; H 0.9255 0.6915 0.1040; H 0.9339 0.6156 0.1300; H 0.0127 0.6421 0.0560; H 0.6651 0.9932 0.2468; H 0.8670 0.0274 0.3453; H 0.6733 0.0377 0.3430; H 0.0762 0.0160 0.2410; H 0.1586 0.0884 0.2806; H 0.3066 0.0278 0.3247; H 0.1783 0.6726 0.2875; H 0.2647 0.6191 0.2445; H 0.8641 0.9656 0.4821; H 0.8831 0.9232 0.3929; H 0.2951 0.0838 0.1797; H 0.0668 0.0719 0.0969"}, "gas": {"Y(bipy)(C6H9O2)3": {"search": "The learned potential OrbMol-v2 relaxed 32 shaken starts, with any groups turned, and no other isomer tried. DFT relaxed the shape that it has in the crystal's start, and the potential's lowest. They ended within 0.3 kJ/mol.", "ligand_atoms_at_bonding_distance": "Y has 2 N and 6 O", "dipole_D": 6.19, "structure_Å": "Y 0.336 -0.256 0.010; O 2.219 0.121 -1.273; O -0.757 -2.279 -0.136; O 1.539 1.135 1.408; O -0.353 -0.334 -2.219; O 1.790 -1.792 0.884; O -0.643 -0.455 2.109; N -0.065 2.186 -0.740; N -2.101 0.564 -0.147; C -0.356 4.645 -2.012; C -4.775 1.213 -0.576; C 0.905 4.194 -1.628; C -4.429 0.005 0.025; C -1.469 3.857 -1.734; C -3.764 2.092 -0.952; C 1.506 0.360 -3.531; C 0.571 -3.822 1.099; C 0.931 0.494 3.618; C 1.001 2.956 -0.995; C -3.078 -0.275 0.221; C -1.294 2.626 -1.086; C -2.427 1.739 -0.726; C 2.467 0.366 -2.501; C -0.578 -3.431 0.389; C 1.731 1.161 2.670; C 0.159 -0.013 -3.342; C 1.694 -2.994 1.301; C -0.224 -0.244 3.297; C 3.908 0.684 -2.835; C -1.711 -4.419 0.215; C 2.906 1.987 3.144; C -2.070 0.706 -4.300; C 3.238 -2.651 3.266; C -1.288 -2.339 4.229; C -0.770 -0.068 -4.544; C 2.892 -3.534 2.060; C -1.066 -0.834 4.416; H -0.476 5.604 -2.520; H -5.821 1.473 -0.749; H 1.803 4.783 -1.818; H -5.187 -0.713 0.338; H -2.461 4.201 -2.023; H -4.020 3.044 -1.416; H 1.835 0.597 -4.543; H 0.606 -4.836 1.498; H 1.193 0.598 4.671; H 1.959 2.550 -0.663; H -2.743 -1.207 0.680; H 4.238 1.548 -2.236; H 4.063 0.897 -3.901; H 4.540 -0.167 -2.536; H -2.607 -4.036 0.731; H -1.963 -4.497 -0.853; H -1.473 -5.415 0.612; H 3.826 1.592 2.683; H 3.017 1.986 4.236; H 2.789 3.024 2.791; H -2.573 0.326 -3.399; H -2.757 0.604 -5.153; H -1.865 1.779 -4.153; H 3.397 -1.613 2.941; H 4.150 -3.009 3.767; H 2.419 -2.651 4.002; H -1.733 -2.538 3.243; H -1.955 -2.739 5.006; H -0.334 -2.887 4.277; H -1.008 -1.133 -4.719; H -0.253 0.303 -5.442; H 2.710 -4.574 2.373; H 3.745 -3.542 1.358; H -0.602 -0.624 5.392; H -2.042 -0.314 4.398"}}}, "run_times": ["r²SCAN single point on a molecule, to choose its spin, in VASP, 2 runs (72 atoms): 108 to 854 s each on 32 vCPUs (AMD EPYC).", "rev-vdW-DF2 relaxation of a crystal and its cell in VASP (288 atoms): 4,028 s on 32 vCPUs (AMD EPYC).", "single points on a crystal, up to r²SCAN+rVV10, in VASP (288 atoms): 2,696 s on 32 vCPUs (AMD EPYC).", "single points on a crystal, up to PBE0, in VASP (288 atoms): 29,201 s on 32 vCPUs (AMD EPYC).", "rev-vdW-DF2 single point on a molecule in its crystal's shape, in VASP (72 atoms): 308 s on 32 vCPUs (AMD EPYC).", "a search of a molecule's shapes, with the learned potential OrbMol-v2 (72 atoms): 617 s on 8 vCPUs (AMD EPYC).", "rev-vdW-DF2 relaxation of a molecule in VASP, 2 runs (72 atoms): 1,820 to 2,278 s each on 32 vCPUs (AMD EPYC).", "single points on a molecule, up to r²SCAN+rVV10, in VASP (72 atoms): 736 s on 32 vCPUs (AMD EPYC).", "single points on a molecule, up to PBE0, in VASP (72 atoms): 1,741 s on 32 vCPUs (AMD EPYC)."]}